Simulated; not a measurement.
{"formula": "BN", "space_group": "P6_3/mmc", "property": "vacancy", "of": {"defect": "B vacancy", "charge": 0}, "method": {"name": "r²SCAN+rVV10 supercell, relaxed in a fixed cell", "program": "dft", "known_error": "In 25 pure metals the vacancy's energy was 0.3 eV from the measured one on average and up to 1.1 eV off, and five vacancies other than O's in compounds with a gap were 0.2 to 1.1 eV too low; no alloy or metallic compound was checked, and of magnetic compounds only two oxides, whose O vacancies were 0.3 and 0.9 eV too high."}, "notes": ["It is in a supercell of 128 atoms that repeats every 10.0 Å.", "In the compound the chemical potential of B is at most its element's, and wherever it is lower, the vacancy costs less by as much.", "Only the neutral defect was calculated, though in a crystal with a gap a charged one may cost less.", "The remaining notes are on the crystal's structure and ground state.", "The gap in r²SCAN+rVV10 is typically 20 to 30% too narrow, by our tests."], "caution": "Some of these results are doubtful; see the notes after them.", "structure": {"cell": {"a": 2.501, "c": 6.526}, "sites": [["B", "2c", "1/3", "2/3", 0.25], ["N", "2d", "1/3", "2/3", 0.75]], "relaxed_in": "r²SCAN+rVV10", "starting_structure": "a measured one from the Crystallography Open Database"}, "values": {"formation_energy_with_its_atom_put_in_its_element_eV": 10.14, "the_same_with_no_atom_moved_eV": 10.78, "element_as": "α-rhombohedral B (space group R-3m)", "change_of_net_moment_muB": 1.0}, "ground_state": {"method": "r²SCAN+rVV10", "program": "dft", "energy_above_hull_meV_per_atom": 0, "magnetic_order": "none"}, "notes_on_the_results": {"notes": ["Relaxing moves the nearest atoms: 3 N by 0.13 Å outwards on average.", "Some of its spins oppose each other, with up to 0.4 μB on one atom. The crystal's gap in r²SCAN+rVV10 is 4.72 eV, and the vacancy leaves 2.0 empty states in it, about 1.2 eV above the valence band (from 0.9 to 1.4 eV in this cell), and 1.0 empty states in it, about 2.1 eV above the valence band.", "Many real oxides, nitrides and halides trap a hole on one or two anions beside a cation's vacancy, and a functional without exact exchange tends to spread it. So such a vacancy's empty levels may lie much deeper in the gap, and nothing here shows that it is a shallow acceptor.", "A learned potential (PET-OMat) gave DFT its first guess, and found no other low minimum by pushing the atoms around this vacancy. A further starting structure for DFT had a new bond between two of the vacancy's anions. That gave no clearly lower form."]}, "run_times": {"this_property": ["The learned potential PET-OMat, relaxations of a supercell with a vacancy (127 atoms, 1 defect position): 2.1 min on 16 vCPUs (AMD EPYC).", "r²SCAN+rVV10 relaxation in a fixed cell (127 atoms, 2×2×2 k-mesh, 5 steps): 41 s on 4 vCPUs (Intel Xeon 6975P-C).", "r²SCAN+rVV10 relaxation in a fixed cell (127 atoms, 2×2×2 k-mesh, spin-polarised, 5 steps): 4 s on one H100 GPU.", "r²SCAN+rVV10 relaxation in a fixed cell, 5 runs (2×2×2 k-mesh): from 32 s (128 atoms, 6 steps) to 83 s (127 atoms, spin-polarised, 5 steps) on 16 vCPUs, summing to 4.9 min.", "r²SCAN+rVV10 single point, 6 runs: from 3 s (4 atoms, 256 k-points) to 2.5 min (127 atoms, 2×2×2 k-mesh, spin-polarised) on 4 vCPUs, summing to 6.9 min.", "r²SCAN+rVV10 single point (127 atoms, 2×2×2 k-mesh, spin-polarised): 4 s on one H100 GPU.", "r²SCAN+rVV10 single point, 6 runs: from 35 s (127 atoms, 2×2×2 k-mesh, spin-polarised) to 64 s (127 atoms, 18 k-points, spin-polarised) on 16 vCPUs, summing to 4.7 min.", "Together these used 3.6 vCPU-hours and 8 s of an H100.", "Its runs, timed or not, include those on the perfect crystal, but not any shared ones behind its element's energy."]}}